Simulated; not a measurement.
{"material": "amorphous SiO₂/largely crystalline HfO₂ with an oxide layer of 75% Ti and 25% Be", "family": "dipole layers between amorphous silica and largely crystalline hafnia", "design": {"dopant": "Ti", "codopant": "Be", "share": 25}, "added_cations_1e14_per_cm2": {"Be": 1.81, "Ti": 5.44}, "method": "Learned potentials made this structure. NEP89 quenched the two films, and PET-MAD relaxed them, and then, with every mass set to 25 u, melted the middle of the stack at 5000 K, held it at 3200 K for 4.5 ps, cooled it to 1400 K in 9 ps and then to 100 K, and relaxed it. r²SCAN at 500 eV (PAW, Γ point, dipole correction) then relaxed it for up to 12 steps, towards 0.12 eV/Å. Atoms tagged 0 stayed where the potentials put them, and those tagged 2 moved as one body. The undoped stacks' and crystalline oxides' values were calculated beforehand in the DFT code, with the same PAW files. A threshold shift is the vacuum step of a blank, which is the same stack with a layer of HfO₂, less this stack's.", "check_against_measurements": "This method missed its check: for six elements, differences between mean shifts were 0.32 V off, where 0.25 was allowed and predicting no change gives 0.44. That supports a large change's direction, and not its size. The other quantities are unchecked. No measured shift was compared for Be. Measured with Ti alone, in other stacks: about +0.25 V for 1 nm of its oxide (Maeng et al., Applied Physics Letters 96, 082905, 2010).", "limits": "There is no silicon channel, gate metal or fixed charge, and the layer was put at the interface by hand. The potentials have no explicit long-range electrostatics. PET-MAD's energies favour large dipoles more than r²SCAN's do, so it probably exaggerates differences between layers. The slab's free faces can set its gap. The melt's height is fixed by an assumed volume for each oxide, which the added thickness mostly repeats.", "note": "This is one small glass. Its step scatters from glass to glass by 0.6 to 1.2 V, depending on the layer, so only the mean of many is a prediction. A state's shares are as the DFT code divides it among the atoms, and another division would give other shares.", "zero_of_the_shifts": "The blank only adds HfO₂ to HfO₂, which should shift nothing, yet its vacuum step lies 0.26 ± 0.05 V from that of the stack with no layer, for an unknown cause. So the zero of these shifts is unsure by about that much, and those from the blank were mostly more negative than the measured ones. This layer's mean shift is negative from the blank and positive from the stack with no layer, so the calculation doesn't show which way it moves a threshold.", "threshold_shift_of_all_cells_V": {"mean": -0.066, "standard_error": 0.066, "cells": 126, "mean_from_the_stack_with_no_layer": 0.199}, "r2SCAN": {"vacuum_step_hafnia_less_silica_eV": 0.069, "slab_gap_eV": 2.258, "highest_filled_state_shares": {"O": 0.95, "Si": 0.0, "Hf": 0.05, "Ti": 0.0, "Be": 0.0}, "lowest_empty_state_shares": {"O": 0.21, "Si": 0.01, "Hf": 0.02, "Ti": 0.76, "Be": 0.0}, "threshold_shift_V": -1.628, "largest_force_left_eV_per_angstrom": 0.056, "dopants": {"Be": {"effective_coordination_number": 3.75, "oxygen_bond_angstrom": 1.627, "share_of_its_oxygens_on_Si": 0.5, "share_of_its_oxygens_on_Hf": 0.75}, "Ti": {"effective_coordination_number": 4.26, "oxygen_bond_angstrom": 1.869, "share_of_its_oxygens_on_Si": 0.46, "share_of_its_oxygens_on_Hf": 0.58}}, "Si_O_Si_bridges": 38, "oxygens_on_one_Si": 20, "O_O_bonds": 0}, "structure_from_the_learned_potentials": {"cell_angstrom": [10.5, 10.5, 29.0], "elements": "O O Si O O O O Si Si O O Si O O O Si O O Si Si Si O O Si O O O Si O O Si Si O O O O O Si Si O O O Si Si O O Si O O Si O O O O O O O O O Si O Si Si O O O O Si Si O O Si O Hf O Hf O Hf Hf O O Hf Hf O O O O Hf O O O O O O O Hf O Hf O Hf O Hf O O Hf O O Hf O O O Hf O Hf O O O O O Hf O O O Hf O O O O Hf Hf O Hf Hf Hf O O O Hf O O O O O Hf O O O Ti Be O O O Be Ti O O O O Ti O O O Ti O Ti Ti", "tags": "0111010001010011100100100000110011000100101011101110101000011010111101111122111211212222112221121111121221112222222211111211121212211212222112221111111111111111111111", "positions_angstrom": [[2.293, 9.936, 7.403], [7.557, 0.37, 10.315], [4.433, 6.78, 12.232], [0.401, 6.858, 10.014], [10.026, 10.475, 7.608], [0.459, 5.16, 12.286], [7.614, 9.796, 6.299], [3.198, 8.731, 6.808], [0.568, 2.601, 8.876], [4.799, 1.069, 13.003], [9.346, 1.275, 5.511], [3.802, 1.303, 11.747], [1.461, 1.271, 8.884], [9.196, 4.045, 5.643], [6.099, 3.728, 12.882], [5.213, 5.432, 9.544], [4.134, 5.427, 13.072], [6.15, 9.936, 8.455], [1.002, 10.329, 8.302], [7.077, 3.989, 11.642], [3.392, 6.002, 7.685], [3.493, 7.612, 7.961], [8.286, 5.019, 11.879], [0.441, 7.893, 6.008], [5.853, 1.203, 6.493], [0.282, 7.858, 7.65], [1.754, 5.787, 7.751], [6.083, 5.442, 6.95], [5.896, 7.341, 12.648], [4.724, 0.583, 10.549], [0.398, 6.431, 8.46], [9.341, 2.633, 6.432], [6.162, 4.419, 10.368], [9.416, 4.343, 14.235], [2.081, 8.043, 5.736], [0.166, 2.857, 7.334], [4.703, 9.292, 6.327], [9.882, 0.144, 15.999], [6.062, 10.117, 6.838], [10.09, 9.16, 5.427], [6.853, 8.706, 14.898], [6.029, 2.026, 8.954], [2.911, 3.047, 15.564], [9.2, 10.286, 6.203], [0.783, 9.454, 9.662], [1.166, 3.723, 9.875], [0.044, 8.362, 10.598], [9.614, 5.577, 7.864], [9.533, 0.484, 11.706], [5.156, 4.485, 13.939], [9.642, 2.186, 9.633], [6.267, 6.156, 8.393], [1.699, 3.916, 14.859], [4.55, 5.86, 6.484], [3.257, 2.864, 11.627], [10.116, 6.56, 5.496], [7.469, 5.895, 6.177], [5.995, 3.833, 6.954], [8.076, 2.392, 7.412], [6.036, 0.561, 9.619], [3.178, 7.759, 12.607], [9.087, 5.544, 6.288], [8.72, 1.522, 10.724], [3.85, 4.76, 8.654], [0.74, 8.663, 12.096], [2.417, 0.466, 11.894], [4.523, 6.452, 10.624], [1.758, 8.137, 13.3], [6.465, 2.39, 7.436], [7.791, 2.558, 11.481], [8.976, 8.524, 10.832], [9.468, 5.387, 12.961], [6.416, 4.41, 19.934], [8.221, 8.719, 19.379], [4.676, 0.466, 21.564], [8.168, 1.728, 23.142], [10.233, 4.61, 19.55], [1.382, 3.678, 18.503], [0.752, 0.467, 12.884], [6.414, 2.879, 23.571], [5.705, 3.6, 17.215], [5.915, 8.733, 16.747], [9.914, 4.313, 22.04], [8.921, 0.936, 17.044], [4.675, 5.716, 21.558], [9.921, 0.437, 23.517], [1.164, 0.471, 21.559], [4.67, 6.975, 23.14], [6.46, 9.532, 19.959], [7.681, 8.543, 17.565], [9.923, 8.128, 23.569], [8.171, 8.444, 21.756], [4.672, 8.442, 21.751], [5.421, 1.904, 19.078], [7.418, 9.696, 12.702], [4.668, 1.728, 23.142], [0.485, 1.789, 18.795], [4.7, 3.778, 19.09], [10.426, 7.219, 17.263], [2.838, 10.226, 16.006], [4.517, 8.564, 18.337], [1.165, 1.728, 23.141], [1.954, 8.087, 18.953], [1.165, 3.195, 21.75], [1.167, 6.979, 23.136], [2.941, 10.088, 20.08], [2.553, 1.517, 15.175], [6.825, 1.898, 17.304], [6.424, 0.437, 23.514], [4.668, 3.19, 21.748], [2.917, 5.686, 23.502], [9.92, 9.565, 22.043], [8.163, 5.721, 21.559], [2.916, 4.309, 22.037], [8.165, 3.194, 21.752], [1.159, 5.719, 21.556], [2.424, 8.178, 16.405], [0.721, 10.125, 16.871], [1.821, 5.664, 18.17], [0.53, 6.734, 19.214], [2.852, 3.734, 19.869], [2.918, 8.126, 23.568], [9.59, 9.243, 15.258], [4.748, 0.008, 19.298], [10.034, 9.5, 19.737], [6.418, 5.686, 23.516], [8.301, 2.987, 18.324], [6.418, 8.127, 23.573], [6.107, 0.183, 14.124], [6.423, 9.561, 22.045], [8.176, 0.47, 21.561], [1.295, 10.44, 19.067], [8.177, 4.912, 19.16], [6.416, 4.312, 22.042], [0.672, 2.479, 12.611], [9.915, 2.88, 23.569], [2.918, 0.436, 23.51], [8.169, 6.976, 23.144], [2.917, 2.877, 23.568], [3.041, 0.375, 17.844], [8.963, 6.88, 19.46], [1.17, 8.445, 21.746], [9.914, 5.687, 23.512], [2.921, 9.561, 22.043], [5.941, 0.115, 17.524], [1.752, 9.57, 14.165], [4.447, 5.631, 18.234], [3.341, 7.219, 17.849], [8.326, 9.777, 11.407], [6.128, 5.278, 14.941], [2.91, 3.28, 17.173], [7.358, 5.754, 17.557], [9.628, 2.194, 17.858], [7.448, 7.956, 13.394], [10.458, 3.231, 16.797], [1.049, 7.135, 14.338], [4.682, 9.888, 15.337], [4.833, 7.066, 16.36], [5.796, 5.461, 16.763], [4.267, 3.48, 14.822], [10.299, 1.199, 14.762], [8.929, 6.858, 13.449], [0.543, 8.089, 15.909], [6.811, 1.52, 15.312], [0.065, 3.185, 14.998], [1.551, 3.731, 11.684]]}, "structure_after_r2SCAN": {"cell_angstrom": [10.5, 10.5, 29.0], "elements": "O O Si O O O O Si Si O O Si O O O Si O O Si Si Si O O Si O O O Si O O Si Si O O O O O Si Si O O O Si Si O O Si O O Si O O O O O O O O O Si O Si Si O O O O Si Si O O Si O Hf O Hf O Hf Hf O O Hf Hf O O O O Hf O O O O O O O Hf O Hf O Hf O Hf O O Hf O O Hf O O O Hf O Hf O O O O O Hf O O O Hf O O O O Hf Hf O Hf Hf Hf O O O Hf O O O O O Hf O O O Ti Be O O O Be Ti O O O O Ti O O O Ti O Ti Ti", "tags": "0111010001010011100100100000110011000100101011101110101000011010111101111122111211212222112221121111121221112222222211111211121212211212222112221111111111111111111111", "positions_angstrom": [[2.293, 9.936, 7.403], [7.628, 0.351, 10.243], [4.516, 6.736, 12.199], [0.447, 6.834, 10.009], [10.026, 10.475, 7.608], [0.525, 5.083, 12.225], [7.614, 9.796, 6.299], [3.198, 8.731, 6.808], [0.568, 2.601, 8.876], [4.905, 1.044, 12.99], [9.346, 1.275, 5.511], [3.889, 1.264, 11.754], [1.461, 1.271, 8.884], [9.196, 4.045, 5.643], [6.13, 3.696, 12.756], [5.241, 5.384, 9.525], [4.217, 5.424, 13.09], [6.15, 9.936, 8.455], [1.002, 10.329, 8.302], [7.147, 3.941, 11.558], [3.392, 6.002, 7.685], [3.493, 7.612, 7.961], [8.364, 4.963, 11.777], [0.441, 7.893, 6.008], [5.853, 1.203, 6.493], [0.282, 7.858, 7.65], [1.754, 5.787, 7.751], [6.083, 5.442, 6.95], [5.996, 7.288, 12.543], [4.792, 0.541, 10.552], [0.398, 6.431, 8.46], [9.341, 2.633, 6.432], [6.243, 4.365, 10.271], [9.461, 4.237, 14.136], [2.081, 8.043, 5.736], [0.166, 2.857, 7.334], [4.703, 9.292, 6.327], [10.076, 0.008, 15.924], [6.062, 10.117, 6.838], [10.09, 9.16, 5.427], [7.039, 8.615, 14.774], [6.029, 2.026, 8.954], [3.017, 2.906, 15.408], [9.2, 10.286, 6.203], [0.803, 9.439, 9.648], [1.212, 3.719, 9.836], [0.085, 8.333, 10.582], [9.614, 5.577, 7.864], [9.602, 0.414, 11.649], [5.258, 4.435, 13.874], [9.652, 2.197, 9.618], [6.267, 6.156, 8.393], [1.791, 3.732, 14.666], [4.55, 5.86, 6.484], [3.334, 2.809, 11.598], [10.116, 6.56, 5.496], [7.469, 5.895, 6.177], [5.995, 3.833, 6.954], [8.076, 2.392, 7.412], [6.084, 0.559, 9.615], [3.271, 7.738, 12.507], [9.087, 5.544, 6.288], [8.782, 1.48, 10.717], [3.85, 4.76, 8.654], [0.809, 8.621, 12.058], [2.522, 0.401, 11.882], [4.548, 6.378, 10.604], [1.86, 8.064, 13.23], [6.465, 2.39, 7.436], [7.843, 2.492, 11.482], [9.014, 8.466, 10.801], [9.536, 5.299, 12.888], [6.649, 4.236, 19.801], [8.452, 8.55, 19.235], [4.917, 0.236, 21.412], [8.409, 1.498, 22.99], [10.451, 4.44, 19.446], [1.584, 3.513, 18.413], [0.847, 0.372, 12.84], [6.655, 2.649, 23.419], [5.878, 3.438, 17.092], [6.134, 8.576, 16.637], [10.155, 4.084, 21.888], [9.117, 0.782, 16.973], [4.916, 5.486, 21.406], [10.162, 0.207, 23.365], [1.405, 0.241, 21.407], [4.911, 6.745, 22.988], [6.68, 9.32, 19.808], [7.912, 8.377, 17.423], [10.164, 7.899, 23.417], [8.412, 8.214, 21.604], [4.914, 8.213, 21.599], [5.643, 1.746, 18.955], [7.469, 9.656, 12.592], [4.91, 1.498, 22.99], [0.674, 1.633, 18.673], [4.937, 3.625, 18.982], [10.633, 7.038, 17.166], [3.024, 10.098, 15.923], [4.718, 8.421, 18.191], [1.406, 1.499, 22.989], [2.163, 7.95, 18.795], [1.406, 2.965, 21.598], [1.408, 6.749, 22.984], [3.184, 9.872, 19.936], [2.726, 1.364, 15.023], [7.029, 1.755, 17.216], [6.665, 0.208, 23.362], [4.908, 2.96, 21.596], [3.158, 5.456, 23.35], [10.162, 9.336, 21.891], [8.404, 5.491, 21.407], [3.157, 4.079, 21.885], [8.406, 2.964, 21.6], [1.4, 5.489, 21.404], [2.612, 8.045, 16.27], [0.915, 9.982, 16.776], [2.038, 5.509, 18.101], [0.769, 6.588, 19.145], [3.081, 3.533, 19.73], [3.159, 7.896, 23.416], [9.782, 9.126, 15.156], [4.982, -0.162, 19.176], [10.282, 9.287, 19.597], [6.659, 5.456, 23.364], [8.499, 2.84, 18.226], [6.659, 7.898, 23.421], [6.237, 0.106, 14.049], [6.664, 9.331, 21.893], [8.417, 0.241, 21.409], [1.522, 10.279, 18.987], [8.408, 4.768, 19.064], [6.657, 4.083, 21.89], [0.719, 2.377, 12.472], [10.156, 2.65, 23.417], [3.159, 0.207, 23.358], [8.41, 6.746, 22.992], [3.158, 2.648, 23.416], [3.25, 0.27, 17.736], [9.197, 6.716, 19.332], [1.411, 8.216, 21.594], [10.155, 5.457, 23.36], [3.162, 9.332, 21.891], [6.187, -0.05, 17.408], [1.887, 9.478, 14.094], [4.648, 5.478, 18.124], [3.544, 7.063, 17.708], [8.387, 9.747, 11.332], [6.312, 5.16, 14.838], [3.008, 3.147, 17.003], [7.548, 5.592, 17.461], [9.819, 2.048, 17.775], [7.57, 7.894, 13.25], [10.601, 3.121, 16.698], [1.188, 7.015, 14.23], [4.866, 9.762, 15.263], [5.018, 6.917, 16.236], [5.994, 5.304, 16.667], [4.378, 3.406, 14.726], [10.461, 1.101, 14.699], [9.048, 6.79, 13.346], [0.723, 7.948, 15.834], [7.03, 1.404, 15.208], [0.132, 3.09, 14.916], [1.619, 3.661, 11.65]]}, "run_times": ["melt and quench of 2 cells with the learned potential PET-MAD, 64 runs (166 atoms): 2,324 to 5,666 s each on 4 vCPUs (AMD EPYC, Intel Xeon).", "r²SCAN relaxation, 128 runs (166 atoms): 115 to 806 s each on 16 vCPUs (AMD EPYC, Intel Xeon).", "HSE06 single point, 4 runs (166 atoms): 637 to 804 s each on 16 vCPUs (AMD EPYC, Intel Xeon)."]}